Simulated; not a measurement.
{"property": "core-level binding energies and their shifts (XPS)", "surface": "hydroxylated wurtzite ZnO(10-10), with 3.0 terminal OH, 3.0 bridging OH and 3.0 H₂O per nm²", "species": "What this step leaves on the surface.", "step": "First ligand exchange, on hydroxylated wurtzite ZnO(10-10), with 3.0 terminal OH, 3.0 bridging OH and 3.0 H₂O per nm²: ZnEt₂ binds at O–H and loses Et as C₂H₆", "equation": "O–H* + ZnEt₂ → O–ZnEt* + C₂H₆", "notation": "A star marks what is bound to the surface. Et is ethyl.", "molecules": ["ZnEt₂, diethylzinc (DEZ)", "C₂H₆, ethane"], "structure_from": "r²SCAN+rVV10 in our DFT code relaxed it, after a search with a learned potential. In that functional the step's energy is -1.86 eV, where a negative one is downhill. That doesn't show that the step occurs, and the product may have lower forms.", "series": ["Core levels after a step on several surfaces: ZnEt₂ binds at X–H and loses Et as C₂H₆, changing the surface"], "slab": "The slab was cut from the bulk crystal, with 4 bilayers, of which the lowest 2 are held. Water was partly split on it, at places that were sought with the learned potential PET-MAD and ranked in r²SCAN+rVV10. Its back has the same ending, which is held too. Here its cell has 80 O, 65 Zn, 36 H and 2 C in all, on 1.34 nm², which makes 0.75 of the added species per nm².", "definition": "A binding energy is the energy that takes one electron out of that atom's core shell, with the other electrons relaxed and the nuclei held, as in the main line of an X-ray photoelectron spectrum (XPS). It counts from the clean face's vacuum level, with the substrate's own lines held where they are on the clean face, as spectra are aligned in practice. A measured spectrum counts from the sample's Fermi level, and so lies several eV lower, so it's the distances between the lines here, the substrate's included, that compare with one. A shift is this line less the other, so that a positive one is a higher binding energy. Its initial-state part is the change in the depth of the shell's Kohn–Sham level without a hole, and its final-state part is the rest, which is negative where the hole is better screened. Satellites, multiplets and vibrations are left out.", "method": "Plane-wave PAW DFT in VASP 6.6.1, in r²SCAN, HSE06 and PBEsol, all on that one structure, with a cutoff of 450 eV, real-space projectors, Gaussian smearing of 0.05 eV, the Γ point, and the Coulomb kernel cut off across the vacuum. The PAW files are O, Zn, H and C. Each energy is the difference of two self-consistent total energies, with and without the hole (ΔSCF). The hole is spherical and has no spin, and the rest of the core is frozen. The runs have no spin. The electron leaves the slab. Our own classical correction turns the thin slab, with a hole in every cell, into a thick solid with one hole. It treats the hole as a charge in a layered dielectric (after Komsa and Pasquarello, Phys. Rev. Lett. 110, 095505, 2013), whose permittivity is the slab's own answer to a field in r²SCAN. With a hole the bands' fillings are held, with few or no empty bands, so VASP's warnings of too few bands and of their order are expected. The energy is minimised until a step gains under 3 meV, or for at most 16 steps (twice, if those still gain over 30), in PBEsol from the ground state's orbitals, and then in each other functional from the last one's. That aims at the state which grows out of the ground state, though where the hole pulls an empty level down, electrons can drift into it. Charges are Bader's, from critic2, and count the hole's own. They're only a rough guide to a shift, since a hole makes its atom's basin swell, and the border between two atoms of one element moves easily. So a species' gain of Bader electrons overstates what the hole draws from the slab, most of all where its atom is bonded to the surface. A bond here is a distance within about 0.4 Å of the sum of two covalent radii.", "scale": "The calculation gives only differences, so each functional is made to match one measured line of each element, which no shift depends on: Zn 2p3/2 at 1021.8 eV from the Fermi level in zinc (as given by the X-Ray Data Booklet), with HSE06 made to match r²SCAN on ZnMe2 gas instead; C 1s at 290.84 eV in CH4 gas (as given by Wang and Chong, 2025); O 1s at 539.9 eV in H2O gas (as given by Ozaki et al., 2016). ", "known_errors": "Our lab check was on OH, water and small molecules on oxides, half of them on TiO₂. r²SCAN missed 14 measured shifts between two lines of one element in one sample by 0.30 eV on average, or 11% of their mean size (HSE06 by 0.31 eV and PBEsol by 0.29 eV), and by 1.1 at most, and had the right sign in 14 of the 14 of 0.2 eV or more. It missed 4 distances between lines of unlike elements by 0.34 eV on average, or 0.16% (HSE06 by 0.26 eV and PBEsol by 0.53 eV), and by 0.5 at most. That met our own marks. It had no case like this one, with such a species on this sort of substrate, so these values' errors may be larger. The scale of Zn is set in a metallic crystal, and carries over to other materials less well. On such scales r²SCAN's binding energies of gases were off from measurements by -0.1 to +0.1 eV for Sn, -1.2 to -0.3 eV for Ti, -1.1 to -0.3 eV for Cr, +0.3 to +0.4 eV for Fe and +0.2 to +0.9 eV for Co (at most 0.3%), and no other element was tested. A distance between such a line and another element's has that error too, and shifts between like compounds should be surer. On the molecules by which we chose the PAW files, r²SCAN's shifts differed on average from those of all-electron PySCF, whose whole core relaxes, by 0.14 eV for Zn (6%; 3 molecules; 0.29 eV in the final-state part alone), 0.05 eV for C (1%; 10 molecules; 0.03 eV in the final-state part alone) and 0.03 eV for O (2%; 8 molecules; 0.05 eV in the final-state part alone). In tests on a few insulators and semiconductors, a line moved by 0.03 eV on average and 0.16 at most with the holes twice as far apart, at the same coverage (21 holes, in PBEsol); by 0.03 eV on average and 0.10 at most with a thicker slab (9 holes, in PBEsol); by 0.01 eV on average and 0.08 at most with a finer k-mesh (15 holes, in PBEsol); by 0.03 eV on average and 0.13 at most with a cutoff of 600 eV and exact projectors (9 holes, in r²SCAN). Between our thin slabs of one compound, the distance of the substrate's own lines from each other varies by up to about 0.4 eV (0.7 in SrTiO₃). No shift of a surface species from a free molecule was checked against measurements, and such a one also has the error of the face's vacuum level. The lines are for this coverage, and include the field of the species in the other cells. In three PBEsol tests outside metals, a quarter of the coverage moved a line by 0.14 to 0.37 eV, or 14 to 27% of the species' change to the vacuum level. A line also depends on its structure: bonds 0.02 Å shorter moved one molecule's Hf 4f by 0.22 eV.", "substrate": {"about": "Its own lines are of a hole on one atom near the clean slab's middle, which is only 6 Å under its outermost atoms, moved by their initial-state shifts to the mean of that element's atoms there.", "binding_energy_eV": {"Zn 2p3/2": {"r²SCAN": 1025.69, "HSE06": 1025.85, "PBEsol": 1025.55}, "O 1s": {"r²SCAN": 534.95, "HSE06": 534.95, "PBEsol": 535.05}}, "electronic_permittivity_in_the_slab's_middle_in_r²SCAN": 4.3, "change_of_the_vacuum_level_from_the_clean_face's_in_r²SCAN_eV": 0.0}, "lines": [{"line": "Zn 2p3/2", "atom": "Zn1", "which_is": "Zn in C2H5Zn, bonded to C, and to 2 O of the surface", "atoms_like_it_with_itself": 1, "bond_lengths_ang": {"C": [1.94], "surface O": [1.92, 2.02]}, "height_over_the_clean_face's_outermost_heavy_atom_ang": 0.2, "binding_energy_eV": {"r²SCAN": 1026.69, "HSE06": 1026.82, "PBEsol": 1026.55}, "shifts": [{"from": "the substrate's own line", "eV": {"r²SCAN": 1.01, "HSE06": 0.97, "PBEsol": 0.99}, "initial-state_part_in_r²SCAN_eV": 1.04, "final-state_part_in_r²SCAN_eV": -0.03}, {"from": "free ZnEt2's Zn bonded to 2 C", "eV": {"r²SCAN": -1.73, "HSE06": -1.59, "PBEsol": -1.82}, "initial-state_part_in_r²SCAN_eV": -0.67, "final-state_part_in_r²SCAN_eV": -1.06}], "in_r²SCAN": {"bader_charge_without_and_with_the_hole_e": [0.99, 1.55], "species'_gain_of_bader_electrons_with_the_hole": 0.25, "correction_for_the_hole's_images_already_included_eV": 2.87}}, {"line": "C 1s", "atom": "C2", "which_is": "C in C2H5Zn, bonded to 2 H, C and Zn", "atoms_like_it_with_itself": 1, "bond_lengths_ang": {"H": [1.1, 1.1], "C": [1.53], "Zn": [1.94]}, "height_over_the_clean_face's_outermost_heavy_atom_ang": 1.9, "binding_energy_eV": {"r²SCAN": 288.47, "HSE06": 288.53, "PBEsol": 288.56}, "shifts": [{"from": "free ZnEt2's C bonded to 2 H, C and Zn", "eV": {"r²SCAN": -0.98, "HSE06": -0.94, "PBEsol": -1.05}, "initial-state_part_in_r²SCAN_eV": 0.18, "final-state_part_in_r²SCAN_eV": -1.16}], "in_r²SCAN": {"bader_charge_without_and_with_the_hole_e": [-0.2, -1.13], "species'_gain_of_bader_electrons_with_the_hole": 0.19, "correction_for_the_hole's_images_already_included_eV": 3.06}}, {"line": "C 1s", "atom": "C3", "which_is": "C in C2H5Zn, bonded to 3 H and C", "atoms_like_it_with_itself": 1, "bond_lengths_ang": {"H": [1.09, 1.09, 1.09], "C": [1.53]}, "height_over_the_clean_face's_outermost_heavy_atom_ang": 2.9, "binding_energy_eV": {"r²SCAN": 289.4, "HSE06": 289.47, "PBEsol": 289.38}, "shifts": [{"from": "free ZnEt2's C bonded to 3 H and C", "eV": {"r²SCAN": -0.96, "HSE06": -0.9, "PBEsol": -1.03}, "initial-state_part_in_r²SCAN_eV": -0.03, "final-state_part_in_r²SCAN_eV": -0.93}], "in_r²SCAN": {"bader_charge_without_and_with_the_hole_e": [0.02, -1.08], "species'_gain_of_bader_electrons_with_the_hole": 0.13, "correction_for_the_hole's_images_already_included_eV": 3.25}}, {"line": "O 1s", "atom": "O4", "which_is": "surface O bonded to H and Zn, and to Zn of the species", "atoms_like_it_with_itself": 1, "bond_lengths_ang": {"H": [0.96], "Zn": [1.97], "species Zn": [2.02]}, "hydrogen_bonds": ["accepted from O, 1.86 Å from the H"], "height_over_the_clean_face's_outermost_heavy_atom_ang": 0.1, "binding_energy_eV": {"r²SCAN": 536.9, "HSE06": 536.93, "PBEsol": 536.86}, "shifts": [{"from": "the substrate's own line", "eV": {"r²SCAN": 1.95, "HSE06": 1.98, "PBEsol": 1.81}, "initial-state_part_in_r²SCAN_eV": 0.67, "final-state_part_in_r²SCAN_eV": 1.28}], "in_r²SCAN": {"bader_charge_without_and_with_the_hole_e": [-1.28, -0.83], "correction_for_the_hole's_images_already_included_eV": 2.82}}, {"line": "O 1s", "atom": "O5", "which_is": "surface O bonded to 3 Zn, and to Zn of the species", "atoms_like_it_with_itself": 1, "bond_lengths_ang": {"Zn": [1.98, 1.98, 1.99], "species Zn": [1.92]}, "height_over_the_clean_face's_outermost_heavy_atom_ang": -1.6, "binding_energy_eV": {"r²SCAN": 535.19, "HSE06": 535.2, "PBEsol": 535.29}, "shifts": [{"from": "the substrate's own line", "eV": {"r²SCAN": 0.23, "HSE06": 0.25, "PBEsol": 0.24}, "initial-state_part_in_r²SCAN_eV": 0.14, "final-state_part_in_r²SCAN_eV": 0.09}], "in_r²SCAN": {"bader_charge_without_and_with_the_hole_e": [-1.27, -0.81], "correction_for_the_hole's_images_already_included_eV": 2.67}}], "agreement_of_the_functionals": {"shifts_whose_sign_they_agree_on": 6, "shifts_whose_sign_they_disagree_on": 0, "their_mean_span": "0.11 eV, or 10% of the shifts' mean size"}, "clean_face's_top_atoms'_binding_energies_in_r²SCAN_eV": ["O bonded to H and Zn, 0.0 Å deep: 536.17", "Zn bonded to 4 O, 1.6 Å deep: 1026.02", "O bonded to 2 H and Zn, 0.0 Å deep: 537.30", "O bonded to H and 3 Zn, 1.6 Å deep: 536.60", "O bonded to 3 Zn, 1.6 Å deep: 534.72", "O bonded to 4 Zn, 2.6 Å deep: 534.95", "Zn bonded to 4 O, 2.6 Å deep: 1025.92"], "structure": {"about": "In Å, with z along the outward normal. The atoms with lines are numbered, and the rest of the species and the slab's nearest atoms follow.", "cell_ang": [[12.903, 0.0, 0.0], [0.0, 10.392, 0.0], [0.0, 0.0, 28.0]], "atoms": ["Zn1 0.00 0.00 0.00", "C2 -0.69 -0.80 1.63", "C3 -1.20 0.24 2.64", "O4 0.61 1.92 -0.08", "O5 0.36 -0.44 -1.83", "H -1.99 0.85 2.21", "H -1.60 -0.24 3.54", "H -0.40 0.91 2.96", "H -1.50 -1.49 1.36", "H 0.10 -1.41 2.07", "H 0.25 2.41 0.66", "H 2.46 1.77 0.02", "Zn 0.38 2.79 -1.83", "Zn 1.99 0.22 -2.74", "Zn 0.38 -2.42 -1.85", "Zn -1.27 0.21 -2.77", "H 0.11 -3.30 0.49", "O -3.10 1.67 -0.23", "O 3.41 1.69 -0.23", "O -3.11 -3.50 -0.22", "H -2.97 0.77 -0.66", "O 1.97 2.20 -2.80", "H 3.49 0.78 -0.67", "O -1.27 -3.00 -2.77", "H -4.08 1.70 -0.03", "O 1.99 -2.99 -2.84", "O 0.67 -3.51 -0.26", "O -2.85 -0.40 -1.81", "O -1.24 2.20 -2.75", "O 3.58 -0.39 -1.79", "O 1.98 -0.38 -4.62", "O -1.25 -0.39 -4.63", "O 0.38 4.79 -1.86", "H -4.09 -3.49 -0.03"]}, "run_times": ["the ground state of a slab in VASP, in PBEsol and then r²SCAN and then HSE06, with its answer to a field (183 atoms): 6,623 s on 16 vCPUs (AMD EPYC).", "a core hole of a slab in VASP, in PBEsol and then r²SCAN and then HSE06, 5 runs (183 atoms): 3,562 to 4,967 s each on 16 vCPUs (AMD EPYC, Intel Xeon)."]}